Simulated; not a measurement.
{"formula": "NaGdTe2", "space_group": "R-3m", "property": "magnetocrystalline anisotropy and orbital moments", "method": {"name": "r²SCAN with spin–orbit coupling, in the projected form, by second variation, and then self-consistently", "program": "dft", "known_error": "On insulators of Gd and Eu in our tests, the results that passed our checks missed the measured anisotropy by up to 0.4 meV for each such atom. r²SCAN has no unique form for spins that can tilt. On 60 random magnets with small cells, in the DFT code but with older PAW data and coarser k-meshes, the spin–orbit part in its multicollinear form, which we trust less, differed from the projected form's by a median of 21%, and had the other sign for 6."}, "notes": ["These values belong to the calculated collinear order, which may well not be the real one, and another order would have others.", "A half-filled f shell has next to no orbital moment, so its own anisotropy is small. In our tests on gadolinium and on compounds of it and of europium, the results that passed our checks missed the measured anisotropy by up to 0.4 meV for each such atom in insulators, in r²SCAN, and by up to 1.8 in metals, in PBEsol.", "The anisotropy is for 0 K, and includes the dipolar energy. We haven't tested the orbital moments against measurements.", "The remaining notes are on the crystal's structure and ground state.", "The gap in r²SCAN+rVV10 is typically 20 to 30% too narrow, by our tests.", "With spin–orbit coupling a gap in r²SCAN+rVV10 is usually too narrow, so it needn't be nearer the real one than the gap without.", "r²SCAN+rVV10 can choose the wrong magnetic order, or give one to a crystal that really has none."], "values": {"anisotropy_constant_MJ_per_m3": 0.19, "anisotropy_energy_meV_per_magnetic_atom": 0.15, "easy_axis": "[123]", "hard_axis": "[0.50 1 −0.02]", "direction_is_clear_of_the_known_error": false, "orbital_moments_μB": {"spins along [123]": {"Gd": 0.023}, "spins along a": {"Gd": 0.021}}}, "structure": {"cell": {"a": 4.438, "c": 22.241}, "sites": [["Na", "3a", 0, 0, 0], ["Gd", "3b", 0, 0, 0.5], ["Te", "6c", 0, 0, 0.2459]], "relaxed_in": "r²SCAN+rVV10", "starting_structure": "a calculated one from the Alexandria database"}, "ground_state": {"method": "r²SCAN+rVV10", "program": "dft", "energy_above_hull_meV_per_atom": 0, "magnetic_order": "antiferromagnetic"}, "notes_on_the_results": {"notes": ["In the calculated order, spins are opposed in 2/3 of the Gd–Gd pairs at 4.44 Å. The real crystal's pattern can be another.", "Spin–orbit coupling is added to the collinear state by second variation, and then self-consistently. In r²SCAN the spin moments within atomic spheres are Gd ±7.02 μB. Without spin–orbit coupling, and on a rough k-mesh, the gap is about 1.6 eV. With the coupling, the narrowest in the self-consistent runs is 1.27 eV.", "The easiest direction comes out as [123]. Spins along a cost 0.148 meV per magnetic atom more, and along [0.50 1 −0.02], the hardest, 0.393. The barrier between the first two is K = 0.187 MJ/m³, to within about 0.008 from the k-points and their smearing. K is less than semilocal functionals can miss by for half-filled f shells, so which direction is easier isn't settled. The order has less symmetry than the crystal, and this is for the domain whose spins are reversed by the shortest step along [110] and kept by that along a.", "In meV per magnetic atom, the energy along a less that along [123] is made of +0.189 from spin–orbit coupling in second variation, −0.008 from making it self-consistent and −0.034 from the dipolar fields between the atoms (without a sample's shape). Half the change in each element's spin–orbit energy is Na +0.000, Gd +0.113, Te +0.081. That splits what two elements cause together equally between them, and would add up to the first part if second order were exact.", "Orbital moments are means over a site's atoms, projected on orthogonalised (Löwdin) atomic orbitals, in second variation, and positive where parallel to the atom's spin.", "The dipolar part is summed over the spin density of the run without spin–orbit coupling. It leaves out each atom's field on itself, taking an atom to be all the points that lie nearest to it.", "In its projected form, r²SCAN sees the spin density only along the direction that is being tested, so a tilt of the spins away from that direction has no exchange field.", "The finest k-mesh has 288 points, with a smearing of 0.05 eV. The directions are compared by their free energies at that smearing. The PAW data and the cutoff, of 429 eV, are the defaults of the DFT code."]}, "run_times": {"this_property": ["r²SCAN single point (8 atoms, 36 k-points, spin-polarised): 10 s on 16 vCPUs (Intel Xeon).", "NumPy and SciPy, dipolar sum over the spin density: 3 s on 16 vCPUs (Intel Xeon).", "r²SCAN single point with force-theorem magnetic anisotropy, continued from the converged state, 2 runs (8 atoms, 36 k-points, spin-polarised): 25 s and 68 s (288-point k-mesh for the non-self-consistent bands) on 16 vCPUs (Intel Xeon).", "r²SCAN+SOC single point, 4 runs (8 atoms, 288 k-points, non-collinear): 86 to 92 s each on 16 vCPUs (Intel Xeon), summing to 6.0 min.", "Together these used 2.1 vCPU-hours."]}}